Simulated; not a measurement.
{"formula": "Li2MgPdF6", "space_group": "P1", "property": "Bader charges", "method": {"name": "r²SCAN, with Bader's analysis of the density", "program": "our DFT code", "known_error": "In our tests on over 100 crystals, our DFT code's and VASP's mean charges of an element differed by 0.01 e in the median, and by about 0.3 e at most, in perchlorates, where our DFT code's match a calculation with all the electrons."}, "notes": ["Sites are numbered by element in the order of the structure's list, and are given only where an element's atoms differ by 0.05 e or more.", "A Bader charge is not an oxidation state: in a salt it's usually smaller, and in an alloy it also counts how the atoms share the space.", "Our own script averages the atoms' charges, and gives any maximum of the density on a bond between two like atoms of a non-metal or metalloid to those atoms.", "The remaining notes are on the crystal's structure and ground state.", "In our tests on compounds of Rh, Ir, Pd, Pt or Au with oxygen or a halogen, the gap in r²SCAN was typically 30 to 50% narrower than HSE06's, which may itself be too wide."], "structure": {"cell": {"a": 4.878, "b": 5.212, "c": 5.438, "alpha": 111.41, "beta": 116.41, "gamma": 90.06}, "sites": [["Li", "1a", 0, 0, 0], ["Li", "1a", 0.4566, 0.5052, 0.011], ["Mg", "1a", 0.25, 0.8752, 0.5384], ["Pd", "1a", 0.7501, 0.3693, 0.5451], ["F", "1a", 0.2185, 0.7296, 0.1432], ["F", "1a", 0.2802, 0.1325, 0.9166], ["F", "1a", 0.5158, 0.6267, 0.722], ["F", "1a", 0.6654, 0.1197, 0.7129], ["F", "1a", 0.8437, 0.6271, 0.3881], ["F", "1a", 0.9796, 0.124, 0.3651]], "relaxed_in": "r²SCAN", "starting_structure": "a calculated one from the Alexandria database"}, "values": {"mean_charges_e": {"Li": 0.92, "Mg": 1.79, "Pd": 1.15, "F": -0.8}, "charges_of_unlike_sites_e": {"F1": -0.89, "F2": -0.89, "F3": -0.76, "F4": -0.74, "F5": -0.75, "F6": -0.74}, "mean_basin_volumes_Å3": {"Li": 3.1, "Mg": 4.5, "Pd": 16.5, "F": 14.3}}, "ground_state": {"method": "r²SCAN", "program": "our DFT code", "energy_above_hull_meV_per_atom": 71, "magnetic_order": "none"}, "run_times": {"this_property": ["Our DFT code, r²SCAN single point with Bader charges (10 atoms, 392 k-points): 7 s on 16 vCPUs (AMD EPYC)."]}}